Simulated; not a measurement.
{"material": "amorphous SiO₂/largely crystalline HfO₂ with an oxide layer of 50% Be and 50% Ho, at 10.9×10¹⁴ cations/cm²", "family": "thinner and thicker dipole layers between amorphous silica and largely crystalline hafnia", "design": {"dopant": "Ho", "codopant": "Be", "share": 50, "cations": 12}, "added_cations_1e14_per_cm2": {"Be": 5.44, "Ho": 5.44}, "method": "Learned potentials made this structure. NEP89 quenched the two films, and PET-MAD relaxed them, and then, with every mass set to 25 u, melted the middle of the stack at 5000 K, held it at 3200 K for 4.5 ps, cooled it to 1400 K in 9 ps and then to 100 K, and relaxed it. r²SCAN in our DFT code at 500 eV (PAW, Γ point, dipole correction) then relaxed it for up to 12 steps, towards 0.12 eV/Å. Atoms tagged 0 stayed where the potentials put them, and those tagged 2 moved as one body. The undoped stacks' and crystalline oxides' values were calculated beforehand in our DFT code, with the same PAW files. A threshold shift is the vacuum step of a blank, which is the same stack with a layer of HfO₂, less this stack's. The learned potential is poor for open 4f shells, so it melted Y in place of Ho, and only the DFT relaxation tells the two apart. There Ho is trivalent, with its 4f electrons held in the core, so their levels are left out of the gap. The blank's layer has as many cations as this one. What HSE06 adds to the blank is taken from a blank with eight. No cell was tested for whether bonds still join the silica to the hafnia.", "check_against_measurements": "At this dose the method failed its check. With La, Al and Y, mean shifts from the blank were 0.37 V off, where predicting no shift gives 0.29, though the three came out in the measured order. From the stack with no layer, which wasn't the check's zero, they were 0.20 V off. The measured values were interpolated or scaled from other doses, and the other elements and quantities are unchecked at this one. No measured shift was compared for Be. No measured shift was compared for Ho.", "limits": "There is no silicon channel, gate metal or fixed charge, and the layer was put at the interface by hand. The potentials have no explicit long-range electrostatics. PET-MAD's energies favour large dipoles more than r²SCAN's do, so it probably exaggerates differences between layers. The slab's free faces can set its gap. The melt's height is fixed by an assumed volume for each oxide, which the added thickness mostly repeats.", "note": "This is one small glass. Its step scatters from glass to glass by 0.6 to 1.2 V, depending on the layer, so only the mean of many is a prediction. A state's shares are as our DFT code divides it among the atoms, and another division would give other shares.", "caution": "Some of these results are doubtful; see the notes after them.", "zero_of_the_shifts": "The blank only adds HfO₂ to HfO₂, which should shift nothing, yet its vacuum step lies 0.41 ± 0.05 V from that of the stack with no layer, for an unknown cause. So the zero of these shifts is unsure by about that much, and those from the blank were mostly more negative than the measured ones. This layer's mean shift is negative from the blank and positive from the stack with no layer, so the calculation doesn't show which way it moves a threshold.", "threshold_shift_of_all_cells_V": {"mean": -0.375, "standard_error": 0.075, "cells": 128, "mean_from_the_stack_with_no_layer": 0.035}, "r2SCAN": {"vacuum_step_hafnia_less_silica_eV": 0.1, "slab_gap_eV": 3.856, "highest_filled_state_shares": {"O": 0.96, "Si": 0.0, "Hf": 0.04, "Ho": 0.0, "Be": 0.0}, "lowest_empty_state_shares": {"O": 0.55, "Si": 0.11, "Hf": 0.17, "Ho": 0.13, "Be": 0.03}, "threshold_shift_V": -1.558, "largest_force_left_eV_per_angstrom": 0.082, "dopants": {"Be": {"effective_coordination_number": 3.24, "oxygen_bond_angstrom": 1.589, "share_of_its_oxygens_on_Si": 0.16, "share_of_its_oxygens_on_Hf": 0.74}, "Ho": {"effective_coordination_number": 5.41, "oxygen_bond_angstrom": 2.258, "share_of_its_oxygens_on_Si": 0.33, "share_of_its_oxygens_on_Hf": 0.63}}, "Si_O_Si_bridges": 42, "oxygens_on_one_Si": 12, "O_O_bonds": 0}, "structure_from_the_learned_potentials": {"cell_angstrom": [10.5, 10.5, 29.0], "elements": "O O O O O O O O O Si O O Si Si O Si Si Si O O O O O O O Si O O O O O Si O O O O O O O O O O Si Si Si O Si O O O Si O O O Si Si O O Si Si Si O Si O Si Si O O Si O Si Si O Hf O O O O O O O Hf Hf O O O Hf Hf O Hf O O O Hf Hf O Hf O O O Hf O O O O O O Hf O O O O Hf O O Hf O Hf Hf O O O O Hf O Hf O O O O O Hf O Hf Hf O Hf Hf O Hf O Hf O O O Ho Ho Be Ho O Ho O O Be Ho Be O O O Be O O O Be O O Ho Be O O O", "tags": "100100010010101110101101110110001101111000110010000000101110111110110000222121121221112121122211111112121211212221111122122112111222221221222122111111111111111111111111111", "positions_angstrom": [[2.575, 2.189, 10.506], [7.977, 2.748, 6.732], [0.426, 9.484, 7.314], [4.035, 8.364, 10.145], [2.584, 2.646, 5.604], [4.185, 0.449, 6.065], [9.515, 9.741, 5.127], [1.522, 5.481, 9.736], [2.039, 4.202, 7.63], [7.746, 1.691, 7.927], [1.54, 8.294, 11.132], [6.371, 1.012, 7.47], [2.553, 0.983, 9.324], [0.568, 9.525, 5.687], [8.834, 2.615, 16.611], [5.226, 4.778, 9.404], [0.586, 4.854, 10.916], [9.56, 9.828, 8.102], [6.149, 9.947, 10.559], [1.297, 8.131, 5.19], [8.419, 6.193, 9.998], [4.032, 0.433, 9.472], [8.597, 4.931, 5.49], [9.025, 8.269, 11.668], [7.808, 2.298, 9.521], [4.118, 2.627, 11.043], [0.085, 3.268, 6.102], [9.365, 2.044, 19.839], [4.8, 3.248, 9.702], [8.351, 9.051, 7.346], [9.152, 0.88, 7.932], [5.559, 10.349, 6.723], [4.933, 1.531, 11.834], [9.89, 3.774, 10.51], [2.138, 6.81, 7.366], [1.423, 0.064, 9.921], [9.82, 9.32, 9.612], [9.019, 1.976, 12.058], [1.339, 4.217, 12.16], [9.245, 4.48, 8.074], [2.243, 1.184, 7.756], [7.773, 6.522, 7.441], [8.875, 6.735, 11.438], [4.47, 5.381, 12.077], [9.147, 3.828, 6.566], [1.614, 5.299, 5.307], [2.84, 1.736, 17.911], [8.038, 7.598, 5.104], [1.598, 0.23, 5.354], [6.657, 4.666, 8.701], [1.607, 3.85, 6.112], [4.051, 5.562, 8.624], [10.165, 6.702, 6.47], [6.602, 9.758, 5.583], [8.48, 2.947, 10.87], [1.216, 6.734, 6.031], [0.072, 10.386, 12.066], [3.286, 6.53, 12.07], [4.956, 9.598, 9.551], [2.69, 1.112, 6.187], [7.13, 4.875, 12.993], [10.371, 6.118, 11.694], [0.486, 9.532, 10.758], [5.384, 5.649, 10.77], [3.152, 8.131, 11.475], [8.066, 5.465, 8.622], [3.862, 3.897, 12.029], [6.779, 1.417, 15.807], [8.619, 6.443, 6.068], [5.19, 9.317, 7.955], [2.451, 5.576, 8.378], [8.099, 9.102, 5.734], [5.538, 3.912, 22.078], [4.068, 7.413, 23.466], [2.772, 2.166, 23.841], [1.149, 8.71, 14.112], [5.215, 9.162, 23.891], [7.122, 5.592, 20.0], [6.911, 0.389, 13.065], [8.068, 3.914, 21.888], [8.158, 5.898, 16.589], [6.654, 5.662, 22.369], [1.404, 2.165, 22.366], [3.892, 0.613, 18.387], [9.675, 4.192, 18.826], [7.373, 9.194, 15.069], [1.405, 9.164, 22.363], [10.451, 2.289, 18.151], [10.466, 2.162, 23.892], [0.299, 8.736, 18.54], [3.782, 8.117, 18.978], [2.773, 9.167, 23.838], [2.772, 5.668, 23.839], [4.068, 0.412, 23.468], [7.915, 3.672, 19.753], [1.502, 7.015, 17.621], [0.731, 5.544, 18.673], [9.614, 0.312, 14.96], [7.089, 0.089, 18.097], [9.794, 0.288, 18.015], [5.254, 9.514, 18.707], [2.818, 7.414, 21.881], [1.498, 8.768, 20.117], [5.213, 5.662, 23.891], [6.847, 3.581, 17.958], [8.022, 5.665, 23.845], [1.796, 2.328, 19.05], [1.268, 10.342, 15.291], [0.288, 3.915, 22.079], [9.239, 9.166, 19.883], [0.289, 7.415, 22.078], [10.466, 9.164, 23.891], [9.319, 7.414, 23.471], [6.66, 7.729, 18.345], [6.868, 2.037, 20.269], [1.954, 3.139, 15.485], [5.007, 9.108, 16.787], [8.35, 10.111, 16.551], [4.067, 3.912, 23.469], [8.068, 0.414, 21.886], [4.275, 6.166, 16.734], [8.024, 2.166, 23.846], [8.07, 7.413, 21.887], [9.422, 4.478, 15.774], [1.817, 5.963, 20.194], [6.655, 2.164, 22.371], [9.79, 6.883, 19.032], [6.68, 9.278, 20.293], [2.666, 4.837, 14.748], [2.818, 0.414, 21.882], [5.54, 0.414, 22.079], [9.321, 0.413, 23.47], [0.289, 0.414, 22.075], [1.403, 5.666, 22.365], [7.986, 7.547, 19.794], [5.215, 2.163, 23.896], [6.656, 9.164, 22.368], [8.2, 0.398, 19.799], [5.542, 7.413, 22.078], [9.318, 3.913, 23.472], [8.024, 9.166, 23.844], [3.213, 8.076, 16.9], [2.815, 3.914, 21.884], [10.465, 5.664, 23.893], [9.361, 8.418, 16.835], [1.283, 6.392, 13.724], [0.785, 2.092, 12.366], [3.562, 5.912, 15.41], [8.236, 2.029, 14.203], [7.927, 6.224, 12.648], [5.459, 10.309, 14.912], [7.745, 4.178, 14.331], [3.248, 9.85, 15.143], [2.593, 7.582, 20.22], [8.7, 9.576, 13.221], [7.249, 2.477, 16.933], [10.148, 6.288, 15.155], [3.446, 2.848, 16.864], [3.617, 8.992, 12.735], [9.157, 7.037, 16.183], [1.478, 1.431, 16.801], [10.399, 3.309, 14.408], [3.073, 7.298, 14.884], [6.024, 0.449, 11.735], [7.36, 3.861, 11.7], [1.594, 9.397, 17.066], [6.214, 5.744, 17.638], [2.858, 8.724, 14.084], [5.575, 5.328, 13.292], [1.877, 1.557, 14.174], [0.702, 4.087, 16.891]]}, "structure_after_r2SCAN": {"cell_angstrom": [10.5, 10.5, 29.0], "elements": "O O O O O O O O O Si O O Si Si O Si Si Si O O O O O O O Si O O O O O Si O O O O O O O O O O Si Si Si O Si O O O Si O O O Si Si O O Si Si Si O Si O Si Si O O Si O Si Si O Hf O O O O O O O Hf Hf O O O Hf Hf O Hf O O O Hf Hf O Hf O O O Hf O O O O O O Hf O O O O Hf O O Hf O Hf Hf O O O O Hf O Hf O O O O O Hf O Hf Hf O Hf Hf O Hf O Hf O O O Ho Ho Be Ho O Ho O O Be Ho Be O O O Be O O O Be O O Ho Be O O O", "tags": "100100010010101110101101110110001101111000110010000000101110111110110000222121121221112121122211111112121211212221111122122112111222221221222122111111111111111111111111111", "positions_angstrom": [[2.589, 2.275, 10.375], [7.977, 2.748, 6.732], [0.426, 9.484, 7.314], [4.132, 8.139, 10.105], [2.584, 2.646, 5.604], [4.185, 0.449, 6.065], [9.515, 9.741, 5.127], [1.5, 5.447, 9.718], [2.039, 4.202, 7.63], [7.746, 1.691, 7.927], [1.616, 8.443, 10.91], [6.371, 1.012, 7.47], [2.409, 0.992, 9.348], [0.568, 9.525, 5.687], [8.668, 2.302, 16.404], [5.232, 4.78, 9.397], [0.564, 4.785, 10.884], [9.56, 9.828, 8.102], [6.064, 9.967, 10.468], [1.297, 8.131, 5.19], [8.408, 6.116, 10.014], [3.676, 0.089, 9.588], [8.597, 4.931, 5.49], [8.9, 8.181, 11.557], [7.751, 2.295, 9.478], [4.088, 2.655, 10.98], [0.085, 3.268, 6.102], [9.208, 1.8, 19.625], [4.831, 3.24, 9.66], [8.351, 9.051, 7.346], [9.152, 0.88, 7.932], [5.559, 10.349, 6.723], [4.838, 1.506, 11.743], [9.835, 3.726, 10.493], [2.138, 6.81, 7.366], [1.077, 0.44, 10.063], [9.817, 9.276, 9.585], [8.909, 1.856, 11.947], [1.28, 4.1, 12.12], [9.245, 4.48, 8.074], [2.243, 1.184, 7.756], [7.773, 6.522, 7.441], [8.861, 6.639, 11.453], [4.428, 5.383, 12.038], [9.147, 3.828, 6.566], [1.614, 5.299, 5.307], [2.678, 1.46, 17.687], [8.038, 7.598, 5.104], [1.598, 0.23, 5.354], [6.657, 4.666, 8.701], [1.607, 3.85, 6.112], [4.051, 5.562, 8.624], [10.165, 6.702, 6.47], [6.602, 9.758, 5.583], [8.411, 2.91, 10.834], [1.216, 6.734, 6.031], [-0.059, 10.229, 12.143], [3.182, 6.462, 11.97], [4.867, 9.489, 9.538], [2.69, 1.112, 6.187], [7.062, 4.784, 12.963], [10.386, 6.078, 11.661], [0.424, 9.571, 10.758], [5.385, 5.641, 10.762], [3.152, 8.064, 11.388], [8.066, 5.465, 8.622], [3.834, 3.9, 11.978], [6.586, 1.186, 15.605], [8.619, 6.443, 6.068], [5.19, 9.317, 7.955], [2.451, 5.576, 8.378], [8.099, 9.102, 5.734], [5.355, 3.626, 21.837], [3.885, 7.126, 23.224], [2.589, 1.879, 23.6], [1.137, 8.428, 13.889], [5.032, 8.876, 23.65], [6.95, 5.319, 19.75], [6.772, 0.301, 12.954], [7.884, 3.627, 21.647], [7.962, 5.667, 16.397], [6.471, 5.376, 22.128], [1.221, 1.879, 22.125], [3.716, 0.331, 18.153], [9.466, 3.932, 18.502], [7.197, 8.966, 14.861], [1.222, 8.878, 22.122], [10.296, 2.007, 17.941], [10.283, 1.876, 23.651], [0.128, 8.467, 18.31], [3.632, 7.871, 18.779], [2.59, 8.881, 23.597], [2.588, 5.382, 23.598], [3.885, 0.126, 23.227], [7.74, 3.4, 19.519], [1.355, 6.748, 17.4], [0.571, 5.284, 18.436], [9.452, 0.069, 14.793], [6.936, -0.145, 17.877], [9.645, 0.014, 17.816], [5.125, 9.251, 18.485], [2.635, 7.128, 21.64], [1.325, 8.477, 19.872], [5.03, 5.375, 23.65], [6.688, 3.325, 17.726], [7.839, 5.379, 23.604], [1.631, 2.05, 18.824], [1.14, 10.108, 15.038], [0.105, 3.628, 21.838], [9.068, 8.887, 19.639], [0.106, 7.128, 21.837], [10.283, 8.878, 23.65], [9.136, 7.127, 23.23], [6.502, 7.472, 18.12], [6.702, 1.758, 20.019], [1.807, 2.909, 15.289], [4.863, 8.866, 16.57], [8.203, 9.858, 16.356], [3.884, 3.625, 23.228], [7.885, 0.128, 21.645], [4.131, 5.921, 16.614], [7.841, 1.879, 23.605], [7.886, 7.126, 21.646], [9.262, 4.234, 15.707], [1.653, 5.681, 19.954], [6.472, 1.878, 22.13], [9.626, 6.606, 18.797], [6.526, 9.011, 20.056], [2.554, 4.627, 14.641], [2.635, 0.128, 21.641], [5.357, 0.128, 21.838], [9.138, 0.126, 23.228], [0.106, 0.128, 21.834], [1.22, 5.379, 22.124], [7.829, 7.271, 19.566], [5.032, 1.876, 23.654], [6.473, 8.877, 22.127], [8.052, 0.137, 19.588], [5.359, 7.126, 21.837], [9.135, 3.627, 23.231], [7.84, 8.88, 23.603], [3.067, 7.833, 16.748], [2.632, 3.628, 21.643], [10.282, 5.378, 23.652], [9.179, 8.158, 16.617], [1.199, 6.175, 13.696], [0.64, 1.962, 12.208], [3.472, 5.686, 15.278], [8.116, 1.844, 14.098], [7.958, 6.091, 12.679], [5.307, 10.093, 14.732], [7.597, 3.968, 14.252], [3.112, 9.694, 14.97], [2.41, 7.289, 20.006], [8.463, 9.448, 13.092], [7.061, 2.196, 16.738], [10.016, 6.023, 15.041], [3.284, 2.58, 16.654], [3.671, 8.874, 12.661], [8.963, 6.783, 15.979], [1.317, 1.163, 16.566], [10.238, 3.081, 14.272], [3.039, 7.082, 14.727], [5.916, 0.432, 11.651], [7.285, 3.816, 11.637], [1.406, 9.122, 16.806], [6.043, 5.476, 17.478], [2.812, 8.508, 13.956], [5.529, 5.323, 13.256], [1.738, 1.358, 13.944], [0.584, 3.819, 16.71]]}, "notes_on_the_results": {"known_limit": "Where our DFT code holds a lanthanide's 4f shell in the core, it uses pslibrary's PAW files with an added f projector. That projector was set by agreement with VASP, so a repeat in VASP isn't wholly independent. "}, "run_times": ["melt and quench of 2 cells with the learned potential PET-MAD, 64 runs (171 atoms): 2,297 to 5,352 s each on 4 vCPUs (AMD EPYC, Intel Xeon).", "r²SCAN relaxation in our DFT code, 128 runs (171 atoms): 134 to 730 s each on 16 vCPUs (AMD EPYC, Intel Xeon).", "HSE06 single point in our DFT code, 4 runs (171 atoms): 404 to 484 s each on 16 vCPUs (AMD EPYC)."]}